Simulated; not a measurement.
{"formula": "Na2Ga2GeO6", "space_group": "C2/m", "property": "point defect", "of": {"defect": "F on O's site", "site": ["O", "8j", 0.222, 0.1626, 0.6887]}, "method": {"name": "r²SCAN supercell at one k-point, searched from several starting structures in PBEsol, corrected for its size, and set against HSE06's band edges", "program": "VASP 6.6.1, with our DFT code for the band edges and the permittivity, and pydefect 0.10.1 for the correction"}, "notes": ["Charges from +1 to −1 were calculated, in a supercell of 88 atoms whose images lie 10.1 Å apart. There, at one mean-value k-point, away from Γ, VASP relaxed twelve defect structures with PBEsol, and then, with r²SCAN, the best at each charge that the defect held. A relaxation stops, often at its first step in the second functional, once it is predicted to gain under 4 meV more in the first or 8 meV in the second, and that gain is counted. One that runs out of steps may have up to 50 meV left. The size correction (after Kumagai and Oba) uses a static permittivity of 5.2 to 11.1 by axis. Of two sites it is on the one that is lowest at a charge of +1, by 0.21 eV in PBEsol. Its other charges were started only there, and on another site its levels may differ.", "The remaining notes are on the crystal's structure and ground state.", "The gap in r²SCAN is typically 20 to 30% too narrow, by our tests."], "caution": "Some of these results are doubtful; see the notes after them.", "values": {"host_band_gap_eV": 5.15, "stable_charges": [1, 0], "further_charges_may_be_stable": true, "transition_levels": [{"charges": "+1/0", "above_valence_band_eV": null, "below_conduction_band_eV": null}], "formation_energy_with_fermi_level_at_valence_band_top_eV": {"+1": -2.25, "0": null, "-1": 7.5}, "formation_energy_with_fermi_level_in_mid_gap_eV": 0.32, "growth_for_these_energies": {"favours_the_defect": "most", "chemical_potentials_from_elements_at_0_K_eV": {"F": -4.31, "O": -2.85}, "in_equilibrium_with": ["the phases into which the crystal would decompose, in its place", "elemental Ge", "solid NaGaO₂ from the Materials Project", "solid NaGaGeO₄ (structure by analogy)", "solid NaF from the Materials Project", "solid Ga₂O₃ from the Materials Project"]}, "unpaired_electrons": {"+1": 0, "0": 1}}, "structure": {"cell": {"a": 5.074, "b": 8.725, "c": 5.719, "beta": 107.57}, "sites": [["Na", "4g", 0, 0.1696, 0], ["Ga", "4h", 0, 0.3344, 0.5], ["Ge", "2c", 0, 0, 0.5], ["O", "4i", 0.254, 0, 0.3145], ["O", "8j", 0.222, 0.1626, 0.6887]], "relaxed_in": "r²SCAN", "starting_structure": "a calculated one from the Alexandria database"}, "ground_state": {"method": "r²SCAN", "program": "our DFT code", "energy_above_hull_meV_per_atom": 12, "magnetic_order": "none"}, "notes_on_the_results": {"notes": ["Aligned by the mean electrostatic potential, HSE06's valence-band top lies 0.80 eV below r²SCAN's, and its conduction-band bottom 0.28 eV above r²SCAN's, whose gap is 4.07 eV with the supercell's settings. Unless it is said below, a deep level stays put while those edges move, so its depth changes by that edge's shift.", "It isn't known whether the defect can turn negative.", "At a charge of +1, it has 2 Ga at 2.13 to 2.21 Å, 1 Ge at 2.19 Å and 2 Na at 2.34 Å, where O had 1 Ge at 1.93 Å, 2 Ga at 1.99 to 2.02 Å and 2 Na at 2.38 to 2.41 Å. At a charge of 0 the defect has the localised electron. 38% of its orbital is on one Ge, with 46% in all on four O nearby. The Ge's 5 bonds to O, of 1.85 to 1.90 Å, lengthen by between 0.03 and 0.16 Å, and its bond to F, of 2.19 Å, lengthens by 0.29 Å.", "At a charge of −1 it or the atoms near it can rearrange, but the best such structure that was found misses being stable by 0.33 eV where it comes nearest: it has 1 Ga at 1.98 Å and 2 Na at 2.03 to 2.11 Å, where O had 1 Ge at 1.93 Å, 2 Ga at 1.99 to 2.02 Å and 2 Na at 2.38 to 2.41 Å (of which 1 Ga is now 2.59 Å away and 1 Ge is now 2.56 Å away), and lies 0.7 Å off the site.", "These energies put the crystal 12 meV per atom above its competing phases of other formulas, which is within the functional's error, so it is taken as level with them, which narrows the chemical potentials' range or fixes them.", "The following capture's numbers are only for information, and aren't settled, since the energy of one of its two charges isn't. At a charge of 0 the defect can capture a hole from the valence-band top, which frees 4.27 eV. The atoms then move, by 2.2 amu^½ Å in mass-weighted distance, and give 1.82 eV to phonons, so the emission peaks at 2.44 eV. Of that relaxation, 0.40 eV is the correction for the cell's size, mostly for the ions' polarisation beyond it. The motion and its forces are only those within the cell. By the forces that set off that motion, the phonons' mean energy is 61 meV, and so the Huang–Rhys factor is 30. That makes the band 0.79 eV wide at half its height in the cold, and 0.86 eV at 300 K. The two states' parabolas cross 0.82 eV up, which is the classical barrier to capture without light. Any error in HSE06's gap passes into these energies.", "At a charge of 0 the electron is loosely trapped. In our tests such ones came out up to 1.1 eV deeper than in HSE06, so that charge's energy and levels aren't settled.", "These numbers aren't settled, and are only for information. With the Fermi level at the valence-band top, the formation energy came out at 2.02 eV at a charge of 0. A localised carrier's energy is from an orbital of the distorted cell without it, and moves with its band edge from r²SCAN to HSE06. Counted from the valence-band top, the runs put the level (+1/0) at 4.27 eV.", "F₂ and O₂ are taken as no richer than at 1000 K and 1 bar, and all else is at 0 K. With the Fermi level less than 2.25 eV above the valence-band top its energy is below zero, so it would form until it had pushed the Fermi level back.", "Only the nearest neighbours are listed, so longer bonds may be left out. HSE06 often makes so wide a gap too narrow, by a few tenths of an eV or, in the widest, by over 2 eV, so levels may lie further from one edge or both than is given, and one just inside the true gap may be missed. The edges' error also passes into the formation energies of charged states, and of those with a shallow or localised carrier."], "on_the_method": {"known_error": "Twenty donors' levels were 0.15 eV from measured ones on average, but the seven deeper than 0.1 eV were 0.4 off and the worst 1.4; formation energies were 0.5 eV off for Schottky and Frenkel pairs, nearly all in halides, and a like calculation of neutral oxygen vacancies was 0.8 eV off."}}, "run_times": {"this_property": ["Our DFT code, r²SCAN single point (11 atoms, 84 k-points): 10 s on 4 vCPUs (Intel Xeon).", "Our DFT code, HSE06 single point with band energies (11 atoms, 45 k-points, bands at 3 k-points): 18 s on 16 vCPUs (AMD EPYC).", "Our DFT code, r²SCAN single point with band energies (11 atoms, 180 k-points, bands at 4 k-points): 20 s on 4 vCPUs (Intel Xeon).", "Our DFT code, r²SCAN DFPT Γ-point phonons, permittivity and Born charges with their ground state (11 atoms, 84 k-points, further k-points of its own for the field's response): 32 s on 16 vCPUs (Intel Xeon).", "pydefect, finite-size charge corrections, 16 runs: 2 to 5 s each on 4 vCPUs (Intel Xeon), summing to 49 s.", "Its runs, timed or not, include those on the perfect crystal, and any on an element, but not those behind its hull of competing phases."]}}